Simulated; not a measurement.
{"material": "Cu(001) on BiOCl(001) (matlockite structure)", "family": "metal films on oxides and halides", "design": {"metal": "Cu(001)", "substrate": "BiOCl(001)"}, "interface": "Cu(001) on BiOCl(001) (matlockite structure)", "metal_structure": "fcc", "model": "A clean film on a clean face, at 0 K. It is strained to a common cell with at least six of its atoms to a layer, and never to a smaller one or a multiple of that, even where the two lattices match, so it usually meets the face at many different sites. The work of adhesion is the work to part them, or twice the metal's surface energy if that is less. The contact angle follows from it by the Young–Dupré equation.", "method": "r²SCAN+rVV10 with PAW at 450 eV, in the DFT code. The learned potential PET-MAD searched for the face's reconstruction and the film's placing, and DFT relaxed the lowest that it found, with the ceramic's lower half held and the film's outer layers rigid. There is no dipole correction. Each material's crystal and surface energy, and an insulator's band edges, were calculated once beforehand, and aren't among this design's timed runs.", "check_against_measurements": {"summary": "The work of adhesion was compared with published wetting, mostly read at second hand (Harding 1970, Ogino 1973, Li 1992, Gladkikh 2015, and others). Nearly all is of liquid drops, whose works were divided by 0.78, the median ratio of the liquids' measured tensions to the calculated surface energies. On 46 pairs, changes were 0.73 J/m² off, against 0.84 for predicting none, but changes of substrate alone were no better than predicting none, and Fe, Co and Ni on silica came out about 1 J/m² too low. So the least change is supported only for a change of metal. A single contact angle, fitted to all pairs, does better, at 0.60. Pairs that reacted in the laboratory were left out, though some are allowed here, such as Ti on MgO. The angle was not scored, and the height and the barrier are unchecked. Three pairs that were found later, on Y₂O₃ and BaTiO₃, were missed by 0.4 to 0.6 J/m², and leave those figures nearly as they are. Only 16 of the listed crystals were compared, so the rest are unchecked, as are films of Sb, Bi and compounds.", "properties": {"work of adhesion": {"bar": "missed, with an error in a change of 0.73 J/m² where at most 0.45 was allowed, and 73% of signs right where 80% were needed", "least_change_taken_as_resolved": "0.8 J/m²"}}, "failed": {"a work of adhesion's change between two substrates": "an error in a change of 0.68 J/m², against a bar of 0.45 and 0.60 for predicting no change"}}, "warnings": ["A barrier below about 1 eV may be no barrier at all, since r²SCAN's Fermi level stops near its own conduction edge, which lies up to 0.8 eV below HSE06's.", "There is no spin–orbit coupling, which weakens the bonds of metallic bismuth, and lowers the conduction edge of a compound of lead or bismuth."], "caution": "Some of these results are doubtful; see the notes after them.", "work_of_adhesion_J_per_m2": 0.53, "work_to_part_J_per_m2": 0.53, "work_to_part_before_sides_relax_J_per_m2": 0.56, "work_to_part_by_PET_MAD_J_per_m2": 0.37, "given_back_as_sides_relax_J_per_m2": {"film": 0.01, "ceramic": 0.02}, "contact_angle_degrees": 138, "metal_surface_energy_J_per_m2": 2.02, "ceramic_surface_energy_mean_of_both_faces_J_per_m2": 0.21, "first_layer_above_highest_ceramic_atom_angstrom": 2.45, "first_layer_to_nearest_ceramic_atom": {"Cu–Cl": {"least_angstrom": 2.49, "mean_angstrom": 2.96, "film_atoms": 9, "film_atoms_near_the_least": 4, "near_means_within_angstrom": 0.35}, "Cu–Bi": {"least_angstrom": 3.94, "mean_angstrom": 4.15, "film_atoms": 9, "film_atoms_near_the_least": 9, "near_means_within_angstrom": 0.35}, "Cu–O": {"least_angstrom": 5.16, "mean_angstrom": 5.24, "film_atoms": 9, "film_atoms_near_the_least": 9, "near_means_within_angstrom": 0.35}}, "in_the_top_angstrom_of_a_cell_of_the_bare_face": "1 Cl", "area_angstrom2": 60.4, "film_principal_strains": [0.0291, 0.0291], "angle_as_laid_between_film_shortest_in_plane_bond_and_face_shortest_repeat_degrees": 0.0, "k_mesh": [3, 3, 1], "electron_barrier_with_HSE06_edges_eV": -0.12, "ceramic_HSE06_gap_on_its_mesh_eV": 3.64, "barrier_range_over_the_middle_atoms_eV": 0.27, "barrier_definition": "The bulk's HSE06 conduction edge, lined up on the electrostatic potential at the slab's middle atoms, less the slab's r²SCAN+rVV10 Fermi level. The range is the span of those atoms' line-ups. That span is between single sites of a thin, relaxed slab, and isn't the mean's error. In 173 test designs the innermost atoms alone moved the mean by at most about 0.25 eV.", "bulk_HSE06_and_r2SCAN_edges_seconds_on_16_CPUs": 21, "crystals": ["BiOCl is indexed in P4/nmm, with a = 3.887 Å, c = 7.375 Å, as DFT relaxed it. It started from the Crystallography Open Database's entry 4509949, which PET-MAD relaxed first."], "structure_relaxed_by_PET_MAD": {"cell_angstrom": [[7.774, 0.0, 0.0], [0.0, 7.774, 0.0], [0.0, 0.0, 31.414]], "elements": ["Cl", "Cl", "Cl", "Cl", "Bi", "Bi", "Bi", "Bi", "O", "O", "O", "O", "O", "O", "O", "O", "Bi", "Bi", "Bi", "Bi", "Cl", "Cl", "Cl", "Cl", "Cl", "Cl", "Cl", "Cl", "Bi", "Bi", "Bi", "Bi", "O", "O", "O", "O", "O", "O", "O", "O", "Bi", "Bi", "Bi", "Bi", "Cl", "Cl", "Cl", "Cl", "Cu", "Cu", "Cu", "Cu", "Cu", "Cu", "Cu", "Cu", "Cu", "Cu", "Cu", "Cu", "Cu", "Cu", "Cu", "Cu", "Cu", "Cu", "Cu", "Cu", "Cu", "Cu", "Cu", "Cu", "Cu", "Cu", "Cu", "Cu", "Cu", "Cu", "Cu", "Cu", "Cu", "Cu", "Cu", "Cu"], "positions_angstrom": [[1.941, 7.771, 5.5], [1.941, 3.884, 5.5], [5.828, 7.771, 5.5], [5.828, 3.884, 5.5], [7.772, 1.941, 6.869], [7.772, 5.828, 6.869], [3.885, 1.941, 6.869], [3.885, 5.828, 6.869], [7.772, 7.771, 8.122], [7.772, 3.884, 8.122], [3.885, 7.771, 8.122], [3.885, 3.884, 8.122], [1.942, 1.941, 8.122], [1.942, 5.828, 8.122], [5.828, 1.941, 8.122], [5.828, 5.828, 8.122], [1.941, 7.771, 9.376], [1.941, 3.884, 9.376], [5.828, 7.771, 9.376], [5.828, 3.884, 9.376], [0.0, 1.943, 10.712], [0.0, 5.83, 10.712], [3.887, 1.943, 10.712], [3.887, 5.83, 10.712], [1.932, 0.006, 13.009], [1.932, 3.892, 13.005], [5.819, 0.006, 13.005], [5.818, 3.892, 13.003], [7.755, 1.954, 14.237], [7.755, 5.838, 14.239], [3.871, 1.954, 14.24], [3.872, 5.838, 14.242], [7.764, 7.783, 15.562], [7.764, 3.895, 15.54], [3.866, 7.783, 15.564], [3.865, 3.895, 15.541], [1.928, 1.946, 15.562], [1.928, 5.846, 15.563], [5.816, 1.946, 15.542], [5.816, 5.846, 15.542], [1.926, 7.784, 16.748], [1.926, 3.897, 16.751], [5.815, 7.784, 16.751], [5.816, 3.897, 16.756], [7.715, 2.003, 18.26], [7.718, 5.791, 18.257], [3.913, 1.995, 18.254], [3.91, 5.797, 18.252], [9.585, 5.231, 20.748], [9.585, 2.665, 20.752], [9.583, 7.834, 20.791], [7.006, 5.252, 20.612], [7.004, 2.641, 20.616], [6.976, 7.832, 20.759], [12.168, 5.254, 20.602], [12.167, 2.639, 20.607], [12.186, 7.833, 20.749], [10.895, 6.521, 22.397], [10.919, 3.949, 22.364], [10.895, 1.374, 22.398], [8.27, 6.521, 22.401], [8.25, 3.948, 22.371], [8.27, 1.373, 22.402], [5.693, 6.498, 22.369], [5.695, 3.948, 22.3], [5.693, 1.395, 22.371], [9.58, 5.245, 24.133], [9.58, 2.654, 24.133], [9.58, 7.836, 24.133], [6.989, 5.245, 24.133], [6.989, 2.654, 24.133], [6.989, 7.836, 24.133], [12.171, 5.245, 24.133], [12.171, 2.654, 24.133], [12.171, 7.836, 24.133], [10.876, 6.541, 25.914], [10.876, 3.95, 25.914], [10.876, 1.358, 25.914], [8.284, 6.541, 25.914], [8.284, 3.95, 25.914], [8.284, 1.358, 25.914], [5.693, 6.541, 25.914], [5.693, 3.95, 25.914], [5.693, 1.358, 25.914]]}, "structure_relaxed_by_DFT": {"cell_angstrom": [[7.774, 0.0, 0.0], [0.0, 7.774, 0.0], [0.0, 0.0, 31.414]], "elements": ["Cl", "Cl", "Cl", "Cl", "Bi", "Bi", "Bi", "Bi", "O", "O", "O", "O", "O", "O", "O", "O", "Bi", "Bi", "Bi", "Bi", "Cl", "Cl", "Cl", "Cl", "Cl", "Cl", "Cl", "Cl", "Bi", "Bi", "Bi", "Bi", "O", "O", "O", "O", "O", "O", "O", "O", "Bi", "Bi", "Bi", "Bi", "Cl", "Cl", "Cl", "Cl", "Cu", "Cu", "Cu", "Cu", "Cu", "Cu", "Cu", "Cu", "Cu", "Cu", "Cu", "Cu", "Cu", "Cu", "Cu", "Cu", "Cu", "Cu", "Cu", "Cu", "Cu", "Cu", "Cu", "Cu", "Cu", "Cu", "Cu", "Cu", "Cu", "Cu", "Cu", "Cu", "Cu", "Cu", "Cu", "Cu"], "positions_angstrom": [[1.941, 7.771, 5.5], [1.941, 3.884, 5.5], [5.828, 7.771, 5.5], [5.828, 3.884, 5.5], [7.772, 1.941, 6.869], [7.772, 5.828, 6.869], [3.885, 1.941, 6.869], [3.885, 5.828, 6.869], [7.772, 7.771, 8.122], [7.772, 3.884, 8.122], [3.885, 7.771, 8.122], [3.885, 3.884, 8.122], [1.942, 1.941, 8.122], [1.942, 5.828, 8.122], [5.828, 1.941, 8.122], [5.828, 5.828, 8.122], [1.941, 7.771, 9.376], [1.941, 3.884, 9.376], [5.828, 7.771, 9.376], [5.828, 3.884, 9.376], [0.0, 1.943, 10.712], [0.0, 5.83, 10.712], [3.887, 1.943, 10.712], [3.887, 5.83, 10.712], [1.933, 0.007, 13.006], [1.933, 3.894, 13.003], [5.82, 0.007, 13.003], [5.82, 3.894, 13.002], [7.758, 1.952, 14.319], [7.758, 5.839, 14.32], [3.871, 1.952, 14.321], [3.871, 5.839, 14.322], [7.766, 7.782, 15.602], [7.767, 3.894, 15.572], [3.866, 7.782, 15.605], [3.864, 3.894, 15.573], [1.928, 1.946, 15.603], [1.928, 5.846, 15.604], [5.816, 1.944, 15.573], [5.816, 5.847, 15.574], [1.928, 7.784, 16.826], [1.928, 3.895, 16.819], [5.818, 7.783, 16.819], [5.817, 3.895, 16.813], [7.705, 2.002, 18.243], [7.706, 5.791, 18.239], [3.915, 2.001, 18.234], [3.913, 5.792, 18.231], [9.586, 5.229, 20.737], [9.586, 2.665, 20.739], [9.587, 7.832, 20.76], [6.999, 5.247, 20.629], [6.998, 2.645, 20.634], [6.976, 7.832, 20.741], [12.168, 5.249, 20.617], [12.169, 2.644, 20.622], [12.186, 7.832, 20.737], [10.889, 6.527, 22.375], [10.906, 3.947, 22.354], [10.888, 1.365, 22.376], [8.279, 6.529, 22.377], [8.264, 3.947, 22.36], [8.279, 1.363, 22.378], [5.696, 6.511, 22.357], [5.695, 3.947, 22.298], [5.695, 1.38, 22.359], [9.583, 5.242, 24.086], [9.583, 2.651, 24.086], [9.583, 7.833, 24.086], [6.992, 5.242, 24.086], [6.992, 2.651, 24.086], [6.992, 7.833, 24.086], [12.174, 5.242, 24.086], [12.174, 2.651, 24.086], [12.174, 7.833, 24.086], [10.879, 6.538, 25.866], [10.879, 3.947, 25.866], [10.879, 1.355, 25.866], [8.288, 6.538, 25.866], [8.288, 3.947, 25.866], [8.288, 1.355, 25.866], [5.696, 6.538, 25.866], [5.696, 3.947, 25.866], [5.696, 1.355, 25.866]]}, "notes_on_the_results": {"known_limit": "The work to part is the strained film's, while the metal's surface energy is the unstrained one. The contact angle, the cap on the work of adhesion and any interface energy therefore mix the two, and may be biased where the strain changes the film's area by over 5%, as it does in this cell. The size of that bias wasn't calculated. The size of a negative barrier is unsure. Such a value says only that this method finds no barrier, with r²SCAN+rVV10's Fermi level above even HSE06's bulk conduction edge. Electrons can then enter the ceramic and bend its bands over 1 to 3 nm, so the value depends on the depth at which it's read, which here is the middle of a thin slab. On TiO₂ and titanates, and less so on NaTaO₃ and WO₃, a negative value may come more from the line-up than from bending, as it depends on which atoms place the edge. Which atoms place the edge correctly wasn't established.", "warnings": ["The ceramic itself would cleave for less than the work of adhesion, at 0.43 J/m²."]}, "run_times": ["search of a film's placings with PET-MAD (84 atoms): 46 s on 16 vCPUs (AMD EPYC).", "r²SCAN+rVV10 relaxation of a slab, 5 runs (36 to 84 atoms): 23 to 116 s each on 16 vCPUs (AMD EPYC, Intel Xeon).", "r²SCAN+rVV10 levels of a slab (84 atoms): 48 s on 16 vCPUs (AMD EPYC)."]}